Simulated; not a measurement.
{"formula": "La6Co3In", "space_group": "P2_1/m", "property": "relaxed structure and formation energy", "method": {"name": "r²SCAN", "program": "dft", "known_error": "On alloys and other crystals with few anions or none in our tests, it missed measured formation enthalpies by 0.05 eV per atom and volumes by 1.5% on average. Its competing phases and elements may have used any of our builds. Put on one zero, their energies agreed within 0.13 meV per atom in nine of ten, but about one magnetic run in fifty ended in another state."}, "notes": ["A learned potential took the relaxation's first steps, and DFT finished it. No distortion of lower symmetry was looked for, except any that an order of spins or orbitals brings, so the crystal may be unstable against one.", "The hull is built from a list of measured and predicted phases of these elements, in the same method. Most of those were relaxed by a learned potential and then loosely by DFT, which in a few left the potential's cell as it was.", "In our tests the cohesive energies of 22 transition metals missed by 0.4 eV per atom on average, and a compound carries its elements' errors in proportion.", "The states at the Fermi level are averaged over about 0.1 eV.", "A label such as La1 counts that element's sites, in the structure's order.", "The formation energy is relative to double hcp La, ferromagnetic fcc Co (lower in r²SCAN than its usual form) and tetragonal In.", "Our list of phases has no other structure of this formula, so none was compared.", "r²SCAN puts the magnetic metals Cr, Fe and Co too low in energy beside many of their compounds, so one that has been made can seem unstable, most of all where that element is among its competing phases. In our tests, the formation energies of CoSb, Co₂P, Zr₂Co, HfCo₂, FeGe, FeSi and Cr₃Si lay about 0.1 to 0.2 eV per atom above measured ones, but those of Pt's alloys with Cr or Fe (CrPt₃, FePt, FePt₃ and Fe₃Pt) lay about as far below."], "values": {"formation_energy_eV_per_atom": -0.053, "energy_above_hull_meV_per_atom": 151, "cohesive_energy_eV_per_atom": 4.07, "band_gap_eV": 0.0, "states_at_fermi_level_per_eV_per_atom": 0.73, "unenhanced_sommerfeld_coefficient_mJ_per_K2_per_mol_of_atoms": 1.73, "density_g_per_cm3": 6.54, "volume_Å3_per_atom": 28.57, "magnetic_order": "none", "dimensions_of_bonding": 3, "is_polar": false, "nearest_neighbours_Å": {"La–Co": 2.59, "La–In": 3.42}, "neighbours": {"La1": "4 Co (2 at 2.71, 1 at 2.95 and 1 at 3.08 Å) and 8 La at 3.55 to 3.96 Å", "La2": "4 Co (2 at 2.60, 1 at 2.91 and 1 at 3.23 Å, the nearest two 99° apart) and 7 La at 3.66 to 3.96 Å", "La3": "2 Co at 2.70 Å (94° apart), 3 In (2 at 3.43 and 1 at 3.49 Å) and 7 La at 3.64 to 4.00 Å", "La4": "3 Co (2 at 2.81 and 1 at 2.87 Å), 2 In at 3.42 Å and 8 La at 3.67 to 3.96 Å", "La5": "2 Co at 2.59 Å (100° apart), 1 In at 3.59 Å and 10 La at 3.67 to 3.99 Å [2 more Co at 3.75 to 3.92 Å]", "La6": "3 Co (2 at 2.82 and 1 at 3.05 Å), 2 In at 3.49 Å and 8 La at 3.66 to 4.00 Å", "Co1": "6 La at 2.60 to 3.23 Å [octahedron, uneven bonds, angles 79 to 109°]", "Co2": "6 La at 2.59 to 2.91 Å [octahedron, uneven bonds, angles 85 to 100°]", "Co3": "6 La (4 at 2.70 to 2.71 and 2 at 3.05 to 3.08 Å)", "In": "8 La at 3.42 to 3.59 Å"}, "shortest_distances_of_other_pairs_Å": {"Co–Co": 3.96, "In–In": 3.96}, "lowest_mixture_of_other_formulas": [{"formula": "LaCo", "space_group": "P6_3/mmc", "share_of_atoms": 0.489, "formation_energy_eV_per_atom": -0.07, "structure_is_from": "our own calculations"}, {"formula": "La8CoIn3", "space_group": "P6_3mc", "share_of_atoms": 0.4, "formation_energy_eV_per_atom": -0.41, "structure_is_by_analogy": true}, {"formula": "La4Co", "space_group": "I4_1/amd", "share_of_atoms": 0.111, "formation_energy_eV_per_atom": -0.05, "structure_is_from": "Alexandria"}], "energy_above_that_mixture_meV_per_atom": 151}, "structure": {"cell": {"a": 11.748, "b": 3.955, "c": 12.809, "beta": 106.28}, "sites": [["La", "2e", 0.0171, 0.25, 0.3904], ["La", "2e", 0.1019, 0.25, 0.9391], ["La", "2e", 0.333, 0.25, 0.5301], ["La", "2e", 0.5865, 0.25, 0.9171], ["La", "2e", 0.7111, 0.25, 0.2136], ["La", "2e", 0.8042, 0.25, 0.7484], ["Co", "2e", 0.0251, 0.25, 0.1626], ["Co", "2e", 0.3437, 0.25, 0.9215], ["Co", "2e", 0.8298, 0.25, 0.5177], ["In", "2e", 0.4501, 0.25, 0.3077]], "relaxed_in": "r²SCAN", "before_relaxation": {"source": "a calculated one from the Alexandria database", "space_group": "P2_1/m", "cell": {"a": 11.789, "b": 3.984, "c": 12.676, "beta": 105.01}, "sites": [["La", "2e", 0.0042, 0.25, 0.3823], ["La", "2e", 0.1097, 0.25, 0.9506], ["La", "2e", 0.3258, 0.25, 0.5295], ["La", "2e", 0.5802, 0.25, 0.9118], ["La", "2e", 0.7073, 0.25, 0.214], ["La", "2e", 0.8062, 0.25, 0.7457], ["Co", "2e", 0.0259, 0.25, 0.1625], ["Co", "2e", 0.3466, 0.25, 0.9276], ["Co", "2e", 0.8365, 0.25, 0.5212], ["In", "2e", 0.4525, 0.25, 0.313]]}}, "notes_on_the_results": {"notes": ["No lower state came from starting with parallel spins."]}, "run_times": {"relaxation_and_ground_state": ["The learned potential PET-OMat, first guess at the structure, which DFT may not use (20 atoms): 17 s on 4 vCPUs (Intel Xeon).", "r²SCAN single point (20 atoms, 18 k-points, spin-polarised): 2.4 min on 4 vCPUs (Intel Xeon).", "r²SCAN single point, 4 runs (20 atoms): from 12 s (60 k-points, light settings) to 83 s (160 k-points) on 16 vCPUs, summing to 2.8 min.", "r²SCAN relaxation (20 atoms, 72 k-points, 6 steps): 65 s on 16 vCPUs (Intel Xeon).", "r²SCAN single point with band energies (20 atoms, 84 k-points, bands at 140 k-points): 1.8 min on 16 vCPUs (Intel Xeon).", "Together these used 1.7 vCPU-hours."]}}